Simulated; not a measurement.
{"formula": "SrIrO4", "space_group": "Pbcm", "property": "magnetic moments under pressure", "method": {"name": "r²SCAN, from cells of slightly less and more volume with the shape and atoms relaxed, at 0 K", "program": "dft", "known_error": "In our tests of r²SCAN on three strongly magnetic metals, the net moment's fall with pressure was within 12% of the measured one in two of them, but three times too small in YFe₂, and in 29 crystals whose d ln m/d ln V was 1 or more, another meta-GGA found no magnetic order in half, and typically differed by a factor of two in the rest."}, "notes": ["The remaining notes are on the crystal's structure and ground state.", "A non-collinear magnetic order, of which none was calculated, may be lower.", "The ground state's band edges weren't searched for again with spin–orbit coupling, so its gap with that may be too wide. The ground state's two gaps alone don't show whether spin–orbit coupling has inverted the bands.", "Without a U, r²SCAN can turn an insulating oxide or halide with moments into a metal.", "The magnetic orders were compared without spin–orbit coupling, which is strong on Ir, and can change which is lowest.", "r²SCAN can give a metal moments that are too large, or that the real one lacks, and can choose the wrong order."], "caution": "Some of these results are doubtful; see the notes after them.", "structure": {"cell": {"a": 5.573, "b": 7.346, "c": 7.357}, "sites": [["Sr", "4d", 0.4783, 0.1868, 0.25], ["Ir", "4a", 0, 0, 0], ["O", "4c", 0.1391, 0.25, 0], ["O", "4d", 0.1157, 0.5266, 0.25], ["O", "8e", 0.3032, 0.5806, 0.5684]], "relaxed_in": "r²SCAN", "starting_structure": "a guess, made by putting other elements into another crystal's structure, and relaxing or resizing it with learned potentials"}, "values": {"log_moment_slope_with_log_volume": 0.74, "hydrostatic_bulk_modulus_GPa": 130}, "ground_state": {"method": "r²SCAN", "program": "dft", "energy_above_hull_meV_per_atom": 13, "magnetic_order": "antiferromagnetic"}, "notes_on_the_results": {"notes": ["With 2% less and more volume (steps of 0.02 in ln V), and the shape and atoms relaxed, in the same magnetic order, the pressure changes by +2.73 and −2.48 GPa, which is a bulk modulus of 130 GPa. Each 1% of volume changes a by 0.50%, b by 0.28% and c by 0.22%.", "The integral of the spin density's size, which is 0.39 μB per atom, changes by −1.63% when squeezed and by +1.35% when stretched, so d ln m/d ln V is 0.74.", "Spin–orbit coupling may invert the bands, and these values, which leave it out, could then be far off.", "The remaining notes are on the crystal's structure and ground state.", "Against the structure on which the magnetic orders were first compared, the lowest one's relaxation strains the crystal by up to 1.5%."]}, "run_times": {"this_property": ["r²SCAN relaxation in a fixed cell, 6 runs (48 atoms, 72 k-points, spin-polarised): from 36 s (1 step) to 76 s (4 steps) on 16 vCPUs (AMD EPYC), summing to 5.8 min."]}}